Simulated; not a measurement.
{"formula": "MoO3", "space_group": "P2_1/c", "property": "electric field gradients and quadrupole couplings", "method": {"name": "r²SCAN", "program": "dft", "known_error": "In our tests on 74 crystals, 83 quadrupole couplings of various elements lay typically 10% from the measured ones, and within 25% four times in five, though small ones can be far off."}, "notes": ["The gradients are for atoms at rest. Vzz is the tensor's principal value of largest size. A coupling is the size of eQVzz/h, for the isotope's tabulated quadrupole moment Q (Stone, IAEA, INDC(NDS)-0833, 2021). A site's number counts its element's sites in the structure's order.", "The remaining notes are on the crystal's structure and ground state.", "The gap in r²SCAN is typically 20 to 30% too narrow, by our tests."], "caution": "Some of these results are doubtful; see the notes after them.", "values": {"sites": {"Mo1": {"Vzz_1e21_V_per_m2": -8.65, "asymmetry": 0.88, "isotope": "95Mo", "quadrupole_coupling_size_MHz": 4.6, "highest_NQR_line_MHz": 1.24}, "Mo2": {"Vzz_1e21_V_per_m2": -9.6, "asymmetry": 0.81, "isotope": "95Mo", "quadrupole_coupling_size_MHz": 5.11, "highest_NQR_line_MHz": 1.39}, "O1": {"Vzz_1e21_V_per_m2": -2.97, "asymmetry": 0.89, "Vzz_axis": "at 72° to its shortest bond (to Mo)", "isotope": "17O", "quadrupole_coupling_size_MHz": 1.84, "highest_NQR_line_MHz": 0.495}, "O2": {"Vzz_1e21_V_per_m2": -1.74, "asymmetry": 0.96, "Vzz_axis": "at 71° to its shortest bond (to Mo)", "isotope": "17O", "quadrupole_coupling_size_MHz": 1.08, "highest_NQR_line_MHz": 0.287}, "O3": {"Vzz_1e21_V_per_m2": 1.5, "asymmetry": 0.65, "Vzz_axis": "at 29° to its shortest bond (to Mo)", "isotope": "17O", "quadrupole_coupling_size_MHz": 0.928, "highest_NQR_line_MHz": 0.26}, "O4": {"Vzz_1e21_V_per_m2": 6.47, "asymmetry": 0.15, "Vzz_axis": "along a", "isotope": "17O", "quadrupole_coupling_size_MHz": 4.0, "highest_NQR_line_MHz": 1.2}, "O5": {"Vzz_1e21_V_per_m2": 6.47, "asymmetry": 0.1, "Vzz_axis": "along a", "isotope": "17O", "quadrupole_coupling_size_MHz": 4.01, "highest_NQR_line_MHz": 1.2}, "O6": {"Vzz_1e21_V_per_m2": 2.3, "asymmetry": 0.87, "Vzz_axis": "at 20° to its shortest bond (to Mo)", "isotope": "17O", "quadrupole_coupling_size_MHz": 1.42, "highest_NQR_line_MHz": 0.385}}}, "structure": {"cell": {"a": 7.19, "b": 7.621, "c": 10.529, "beta": 131.95}, "sites": [["Mo", "4e", 0.0381, 0.0437, 0.2871], ["Mo", "4e", 0.4582, 0.5352, 0.7084], ["O", "4e", 0.0226, 0.239, 0.7297], ["O", "4e", 0.2074, 0.0135, 0.9976], ["O", "4e", 0.2139, 0.0536, 0.5039], ["O", "4e", 0.2838, 0.5354, 0.2831], ["O", "4e", 0.2859, 0.5361, 0.7879], ["O", "4e", 0.4901, 0.7389, 0.2074]], "relaxed_in": "r²SCAN", "starting_structure": "a calculated one from the Materials Project"}, "ground_state": {"method": "r²SCAN", "program": "dft", "energy_above_hull_meV_per_atom": 0, "magnetic_order": "none"}, "notes_on_the_results": {"notes": ["By Löwdin's projections, O1's p orbital along the axis of Vzz holds 1.64 electrons, and the two across it 1.55 each on average; O4's p orbital along the axis of Vzz holds 1.51 electrons, and the two across it 1.67 each on average; O5's p orbital along the axis of Vzz holds 1.50 electrons, and the two across it 1.67 each on average. These counts move charge from anions to cations, so they compare only between sites with like neighbours, and to about 0.03 electron. So small an imbalance says little about the gradient.", "Where the asymmetry is near 1, Vzz's sign and axis say little."]}, "run_times": {"this_property": ["r²SCAN single point with electric field gradients (32 atoms, 96 k-points): 18 s on 16 vCPUs (AMD EPYC).", "r²SCAN single point (32 atoms, 96 k-points): 34 s on 16 vCPUs (AMD EPYC).", "Together these used 14 vCPU-minutes."]}}